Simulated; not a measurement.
{"formula": "WSeS", "space_group": "P-6m2", "property": "lattice thermal conductivity", "of": {"temperature_K": 600}, "method": {"name": "the phonons' Boltzmann equation with three-phonon, four-phonon and isotope scattering, and wave-like tunnelling between branches, on forces from r²SCAN+rVV10", "program": "The DFT code, phono3py 4.13 and FourPhonon 1.3, with our own scripts for the force constants", "known_error": "In our test of r²SCAN+rVV10 near 300 K on 14 crystals of layers or chains, and none of molecules, it was typically a factor of 1.4 from the measured value, and mostly too high."}, "notes": ["Se and S are ordered here on sites with like surroundings, over which a real sample may mix them at random. The conductivity is the ordered model's. Scattering by disorder is left out, so the disordered alloy's may be several times lower, above all where it mixes unlike masses.", "The conductivity is a mean over directions, for the perfect lattice as it is at 0 K, whether or not that survives to this temperature.", "The force constants were fitted to the forces in 124 randomly displaced supercells, with Born charges found by perturbation theory with r²SCAN.", "Across weak bonds the value is the least sure: in three layered crystals, other random supercells moved it by 11 to 24%, and the ratio of the best direction to the worst by up to 37%.", "The strongest bonds set the cubic forces' share, which says little of a loosely held atom.", "The carriers' medians are weighted by the heat that each mode carries, and that of the free path needn't be the product of the other two. These medians follow whichever modes still carry the heat, so more scattering can raise them.", "The carriers' speed along a direction is only its part that way, and the figures that name no direction are of the mean.", "Branches are counted from the lowest at each wavevector.", "The phonons' mesh has 2,205 wavevectors, and a listed mode's share of the heat is that of all its equivalent wavevectors together. The modes nearest Γ also stand for the longer waves that the mesh misses, so their shares, and those of the lowest frequencies, depend on the mesh.", "The grains' walls are taken to scatter every phonon.", "Wavevectors q are in the reciprocal axes of the conventional cell.", "The values leave out spin–orbit coupling.", "The remaining notes are on the crystal's structure and ground state.", "With spin–orbit coupling a gap in r²SCAN+rVV10 is usually too narrow, so it needn't be nearer the real one than the gap without."], "caution": "The crystal's structure or ground state is in some doubt; see the notes after the results.", "values": {"conductivity_W_per_m_K": 35, "conductivity_by_axis_W_per_m_K": {"a": 52, "b": 52, "c": 0.64}, "isotopically_pure_conductivity_W_per_m_K": 38, "conductivity_in_100_nm_grains_W_per_m_K": 16, "lattice_thermal_diffusivity_mm2_per_s": 17, "isochoric_heat_capacity_MJ_per_m3_K": 2.08, "heat_carriers": {"median_free_path_nm": 130, "median_speed_km_per_s": 2.7, "median_lifetime_ps": 31, "percent_of_heat_capacity_that_carries_half_the_heat": 4.5}, "heat_carriers_along_the_best_direction": {"median_speed_km_per_s": 2.3, "median_lifetime_ps": 31, "percent_of_heat_capacity_that_carries_half_the_heat": 2.9}, "heat_carriers_along_the_worst_direction": {"median_speed_km_per_s": 1.3, "median_lifetime_ps": 42, "percent_of_heat_capacity_that_carries_half_the_heat": 0.05}, "frequency_below_which_heat_is_carried_cm-1": {"50%": 94, "90%": 134}, "percent_of_heat_by_frequency_cm-1": {"0 to 40": 11, "40 to 60": 13, "60 to 80": 15, "80 to 100": 18, "100 to 120": 20, "120 to 140": 16, "140 to 160": 5, "over 160": 3}, "percent_of_heat_by_branch": {"1": 10, "2": 12, "3": 14, "4": 21, "5": 14, "6": 27, "7 to 18": 2}, "modes_that_carry_the_most_heat": [{"branch": 6, "at": "q = (2/21, 1/21, 2/5)", "equivalent_wavevectors": 24, "frequency_cm-1": 80, "speed_km_per_s": 4.5, "lifetime_ps": 38, "percent_of_heat": 1.5}, {"branch": 6, "at": "q = (2/21, 1/21, 1/5)", "equivalent_wavevectors": 24, "frequency_cm-1": 80, "speed_km_per_s": 4.5, "lifetime_ps": 37, "percent_of_heat": 1.4}, {"branch": 4, "at": "q = (1/21, 0, 1/5)", "equivalent_wavevectors": 12, "frequency_cm-1": 30, "speed_km_per_s": 4.7, "lifetime_ps": 65, "percent_of_heat": 1.4}, {"branch": 6, "at": "q = (1/7, 1/21, 1/5)", "equivalent_wavevectors": 24, "frequency_cm-1": 103, "speed_km_per_s": 4.0, "lifetime_ps": 40, "percent_of_heat": 1.1}, {"branch": 6, "at": "q = (1/7, 1/21, 2/5)", "equivalent_wavevectors": 24, "frequency_cm-1": 103, "speed_km_per_s": 4.0, "lifetime_ps": 39, "percent_of_heat": 1.1}, {"branch": 3, "at": "q = (1/21, 0, 0)", "equivalent_wavevectors": 6, "frequency_cm-1": 29, "speed_km_per_s": 5.0, "lifetime_ps": 79, "percent_of_heat": 1.1}, {"branch": 5, "at": "q = (2/21, 1/21, 1/5)", "equivalent_wavevectors": 24, "frequency_cm-1": 72, "speed_km_per_s": 4.0, "lifetime_ps": 31, "percent_of_heat": 0.9}, {"branch": 5, "at": "q = (2/21, 1/21, 2/5)", "equivalent_wavevectors": 24, "frequency_cm-1": 72, "speed_km_per_s": 4.0, "lifetime_ps": 30, "percent_of_heat": 0.8}], "heat_capacity_weighted_anharmonic_linewidth_percent_of_frequency": 0.42, "cubic_forces_at_classical_thermal_displacements_percent_of_harmonic": 17, "four_phonon_percent_of_heat_carrying_phonons_scattering": 9, "tunnelling_percent_of_conductivity": 0}, "structure": {"cell": {"a": 3.232, "c": 12.826}, "sites": [["W", "1a", 0, 0, 0], ["W", "1d", "1/3", "2/3", 0.5], ["Se", "2g", 0, 0, 0.3682], ["S", "2h", "1/3", "2/3", 0.1203]], "relaxed_in": "r²SCAN+rVV10", "starting_structure": "a calculated one from the Alexandria database"}, "ground_state": {"method": "r²SCAN+rVV10", "program": "dft", "energy_above_hull_meV_per_atom": 13, "magnetic_order": "none"}, "notes_on_the_results": {"notes": ["The conductivity would be 21% higher without four-phonon scattering, and 31% lower in the relaxation-time approximation. The rise without four-phonon scattering is more than those collisions' share suggests, partly since it rests on modes with little other scattering, which are sampled coarsely.", "A separate calculation of its harmonic spectrum, by frozen waves, found no imaginary mode at its own wavevectors.", "The remaining notes are on the crystal's structure and ground state.", "The crystal's relaxation began in space group P3m1 with 6 atoms in the primitive cell, and ended within 0.03 Å of the higher symmetry of space group P-6m2.", "At its size, the gap in r²SCAN+rVV10 is typically 20 to 40% too narrow, by our tests, and can be under half the real one."]}, "run_times": {"this_property": ["Drawing of randomly displaced supercells: 1 s on 4 vCPUs (AMD EPYC).", "r²SCAN+rVV10 single point, 94 runs: from 7 s (24 atoms, 18 k-points) to 17 s (30 atoms, 20 k-points) on 16 vCPUs (AMD EPYC), summing to 17 min.", "r²SCAN+rVV10 single point, 34 runs: from 7 s (18 atoms, 20 k-points) to 21 s (24 atoms, 15 k-points) on 4 vCPUs, summing to 6.9 min.", "r²SCAN DFPT permittivity and Born charges with their ground state (6 atoms, 300 k-points, 300-point k-mesh for the density and further k-points of its own for the field's response): 14 s on 16 vCPUs (AMD EPYC).", "phono3py and FourPhonon, phonon Boltzmann transport with three-phonon scattering and randomly sampled four-phonon processes, after a fit of force constants to given forces (6 atoms, 2,205 three-phonon q-points): 4.2 min on 16 vCPUs (AMD EPYC).", "Together these used 6.2 vCPU-hours."]}}